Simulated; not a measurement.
{"fragment": "cyclo[CH2CH2CH2CH2CHCH]", "formula": "C6H10", "face": "Pt(111)", "about": "Part of a network of reactions for the thermal atomic layer deposition of Pt on itself. The slab was cut from the crystal at rev-vdW-DF2's lattice (a = 3.954 Å), and is 6.8 Å thick, with its lowest 50% of atoms held. In rev-vdW-DF2's tests of this slab with Cl, CO and an adatom, a finer k-mesh than the energies' moved an energy of adsorption by up to 0.02 eV (1.5%), a wider cell (where the site was the same) by 0.03 eV (1.7%), and more held layers by 0.04 eV (2.7%), where the percentages are of those energies' mean size.", "method": "Plane-wave PAW DFT. rev-vdW-DF2 made the structures and vibrations, from starts that learned potentials proposed, and r²SCAN+rVV10, optB88-vdW and RPBE are single points on those structures. optB88-vdW is close kin to rev-vdW-DF2, so their agreement shows little, and RPBE has no dispersion, so it binds large fragments too weakly. A star marks what is adsorbed. Each fragment is alone in its cell on a clean face, where a film that grows is crowded and rough. Energies are electronic, with no zero-point energy unless they say so. The slab is Pt76, with its lowest 38 atoms held, in a cell of 1.29 nm² by 25 Å, with a dipole correction. Its k-mesh is 2×2 shifted for structures and 3×3 shifted for energies, which are extrapolated from a Gaussian smearing of 0.2 eV. Each energy had a search for lower electronic states. rev-vdW-DF2's also tested for a magnet, and the other methods have spin only where it found one. Free molecules and solids were relaxed in rev-vdW-DF2 too, in cells and meshes of their own, and each method has one cutoff for them and the slab. Atoms count as bonded within 1.22 times the sum of their covalent radii plus 0.1 Å, and hollows of different stacking aren't told apart. Wavenumbers are with the slab held still, so by the reduced mass the stretch of a bond to one of its atoms is too low, by up to about half where that atom is much the lighter.", "search": "The learned potential PET-MAD relaxed 112 starts, which were made by docking it at random sites. It then tried 96 changes to the lowest. Another learned potential relaxed 144 more starts. DFT relaxed 4 of the proposed structures.", "known_errors": ["Against 9 binding energies of H, O and small molecules on Ru, Rh and Ir, derived from measurements, the mean absolute error was 0.33 eV (29% of the mean size) in rev-vdW-DF2, 0.49 (43%) in r²SCAN+rVV10, 0.33 (29%) in optB88-vdW and 0.29 (25%) in RPBE. In rev-vdW-DF2, all of them were too strong. RPBE's error is mostly that of NH₃ and two alkanes, which it binds too weakly or not at all. In rev-vdW-DF2, 7 differences between them of over 0.2 eV (0.61 on average) were 25% off, and 100% had the right sign. So rev-vdW-DF2 missed our pass mark (0.2 eV and 25%, with differences under 50% off and 85% right in sign). Trends between faces are barely tested. No measured case had a halogen, a precursor or a large ligand, or was on Mo or a compound.", "A random 75 early fragments were searched again, about three times as hard and from another seed. In rev-vdW-DF2 that found a state over 0.1 eV lower (3% of a mean formation energy) in 6 of them, by at most 0.8 eV. The larger ones among them had had about 50 to 65 starts on PET-MAD, where later ones have 112."], "adsorption_energy_eV": {"reaction": "cyclo[CH2CH2CH2CH2CHCH](g) → cyclo[CH2CH2CH2CH2CHCH]*", "rev-vdW-DF2": -1.5, "r²SCAN+rVV10": -1.84, "optB88-vdW": -1.52, "RPBE": -0.24, "range": "1.60 eV, 125% of their mean size (0.34 eV without RPBE)", "signs": "agree"}, "formation_energy_eV": {"reaction": "6 CH4(g) → cyclo[CH2CH2CH2CH2CHCH]* + 7 H2(g)", "rev-vdW-DF2": 3.73, "r²SCAN+rVV10": 4.08, "optB88-vdW": 3.7, "RPBE": 5.78, "range": "2.08 eV, 48% of their mean size (0.38 eV without RPBE)", "signs": "agree"}, "desorption": {"about": "Whole, by detailed balance with an ideal gas, assuming that every collision sticks with no barrier, on 15 sites a nm². It may react sooner. The adsorbate's atoms vibrate harmonically on a rigid slab, with imaginary modes and those under 50 cm⁻¹ raised to that, which understates the entropy of what is loosely bound.", "°C": [200, 300, 400], "rev-vdW-DF2_zero_point_change_on_adsorbing_eV": 0.02, "free_energy_of_adsorption_at_10_Pa_eV": {"rev-vdW-DF2": [-0.19, 0.08, 0.34], "r²SCAN+rVV10": [-0.52, -0.25, 0.01], "optB88-vdW": [-0.2, 0.07, 0.33]}, "log10_rate_constant_per_s": {"rev-vdW-DF2": [2.0, 4.6, 6.4], "r²SCAN+rVV10": [-1.6, 1.7, 3.9], "optB88-vdW": [1.8, 4.5, 6.3], "range": [3.6, 2.9, 2.5]}, "unbound_at_this_structure_or_too_weakly_bound_for_a_rate_in": ["RPBE"]}, "in_rev-vdW-DF2": {"bonded": "C to 1 Pt (×2)", "bonds_to_the_slab_Å": {"C1–Pt(s)": [2.12], "C3–Pt(s)": [2.12]}, "own_bonds_Å": {"C1–C3": 1.5, "C3–C5": 1.52, "C5–C8": 1.55, "C8–C11": 1.55, "C1–C14": 1.52, "C11–C14": 1.55}, "bader_charge_e": 0.13, "bader_charges_e": {"C1": -0.05, "C3": -0.05, "C5": 0.04, "C8": 0.04, "C11": 0.04, "C14": 0.04}, "work_function_eV": {"clean": 5.95, "with_it": 5.14}, "d_band_centre_of_the_bonded_atoms_when_clean_eV": -2.18, "largest_move_of_a_slab_atom_Å": 0.18, "wavenumbers_cm-1": "37 53 81 143 170 191 228 373 502 511 535 646 751 797 836 876 889 917 965 973 990 1034 1076 1097 1108 1164 1204 1214 1265 1275 1294 1310 1313 1315 1418 1433 1441 1452 2903 2918 2924 2936 2942 2949 2970 2984 2986 2994", "poses_and_their_eV_above_it_on_the_structures_mesh": [["C to 1 Pt (×2)", 0.0], ["C to 1 Pt (×2)", 0.04], ["C to 1 Pt (×2)", 0.05]], "structure_Å": "C1 0.00 0.00 2.20; H2 -0.76 -0.75 2.48; C3 1.39 -0.58 2.20; H4 1.38 -1.65 2.49; C5 2.38 0.21 3.01; H6 2.55 1.21 2.56; H7 3.36 -0.29 3.04; C8 1.82 0.39 4.45; H9 1.83 -0.59 4.95; H10 2.51 1.03 5.01; C11 0.39 0.97 4.45; H12 0.35 1.90 5.03; H13 -0.31 0.27 4.93; C14 -0.13 1.27 3.02; H15 0.46 2.09 2.58; H16 -1.18 1.61 3.05; Pt(s) -0.55 0.31 0.17; Pt(s) 1.98 -0.78 0.17"}, "run_times": ["a search for a fragment's poses with the learned potential PET-MAD (92 atoms): 712 s on 16 vCPUs (Intel Xeon).", "relaxations with a learned potential, and not DFT (92 atoms): 14 s on one shared H100.", "rev-vdW-DF2 relaxation of a slab, 5 runs (76 to 92 atoms): 85 to 337 s each on 16 vCPUs (AMD EPYC, Intel Xeon).", "rev-vdW-DF2 single point on a slab, with a search for lower electronic states, 3 runs (76 to 92 atoms): 26 to 543 s each on 16 vCPUs (AMD EPYC).", "r²SCAN+rVV10 single point on a slab, with a search for lower electronic states, 2 runs (76 to 92 atoms): 201 to 558 s each on 16 vCPUs (AMD EPYC, Intel Xeon).", "optB88-vdW single point on a slab, with a search for lower electronic states, 2 runs (76 to 92 atoms): 106 to 108 s each on 16 vCPUs (AMD EPYC).", "RPBE single point on a slab, with a search for lower electronic states, 2 runs (76 to 92 atoms): 80 to 88 s each on 16 vCPUs (AMD EPYC, Intel Xeon).", "rev-vdW-DF2 force constants of an adsorbate by finite differences in the DFT code, 3 runs (92 atoms): 722 to 2,158 s each on 16 vCPUs (AMD EPYC, Intel Xeon)."]}